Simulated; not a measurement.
{"property": "hyperfine couplings of a paramagnetic defect, as ESR and ENDOR would see them", "host": "β-Si₃N₄", "formula": "Si3N4", "defect": "C on a site of Si next to a vacancy of N", "symbol": "C_Si–v_N", "charge": -2, "spin_S": "1/2", "lies_on": "site 2 of N's 2 kinds (3 Si at a mean 1.74 Å in the crystal)", "method": "Every coupling is calculated by DFT, and not measured, in the plane-wave PAW program VASP 6.6.1 (a patched build), with the tensors as in Szász, Hornos, Marsman and Gali (Phys. Rev. B 88, 075202). Each is under its method's name: the screened hybrid HSE06; DD-PBE0, an unscreened hybrid with a share of 1/ε∞ = 0.248 of exact exchange (with ε∞ from r²SCAN in our DFT code); the meta-GGA r²SCAN; or the GGA PBEsol. With less exact exchange a trapped carrier tends to spread further. The cell has 168 sites, on r²SCAN's lattice from our DFT code, with the Γ point alone, a cutoff of 400 eV and the PAW files C, N and Si_GW. The starting structure and the spin came from an earlier search over sites, shapes and spins, in r²SCAN and HSE06 in our DFT code. HSE06 relaxed it at that spin, aiming at forces under 0.05 eV/Å. Each method was then made self-consistent at that one structure and spin, from HSE06's orbitals. The contact term includes VASP's perturbative term for the core's polarisation at C and N, which VASP finds with a GGA's potential in every method. It leaves out the frozen core's polarisation at Si. The calculation is scalar-relativistic, with no spin–orbit coupling, and so has no g shift and no orbital term. It has no vibrations either. Nuclear spins, moments and abundances are from EasySpin's table, after Stone (IAEA INDC(NDS)-0658 and 0650).", "lab_check": "For nuclei other than transition-metal guests' own, the method passed its check against 73 measured couplings of 45 centres: HSE06's median error in a coupling's size was 7%, with 65 within 30%. DD-PBE0's was 7%, r²SCAN's 10% and PBEsol's 19%. HSE06's median error in 16 measured quadrupole couplings' sizes was 8%, and 58 of 71 centres had the point group of their source's model. Signs weren't checked, and many of the measured values were read from abstracts or from others' tables. Another 8 measured centres have no finished calculation.", "known_error": "In tests in HSE06 on a few centres, the largest coupling of the atom with the most spin changed by up to 7% in a cell twice as large (5 centres, in SiC, AlN, Si₃N₄ and HfO₂), by up to 3% with a higher cutoff and finer grids (9 centres), and by under 1% when relaxed further (10). In the first two of those tests, weaker couplings changed by up to 11% and 6%. All of those were at the Γ point. For five more centres in smaller cells of InGaZnO₄, In₂O₃ and ZnO, three of them at a mean-value point, the higher cutoff and finer grids changed none by over 4%. In narrower gaps the spin reaches further, and the errors are larger: for Se⁺ in Si, in PBEsol, 512 sites on a mesh changed the nearest Si's coupling by about 20%, and a weaker one by over a factor of two. Each PAW file was tested on a few small radicals or free ions, against all-electron X2C in PySCF in the same functional, with the coupling's operator by our own code. Each isotope below has VASP's error in a for the worst test with s-like spin, and for the worst with pure p or d spin, whose a comes from polarisation alone, where there was such a test. Those errors are percentages of the all-electron HSE06 value, and a positive one lies on the side away from zero. With p or d spin, much of r²SCAN's and PBEsol's difference from HSE06 in a is this error in the core's treatment, so b and the atoms' spins compare the functionals more fairly. The field gradients weren't tested in that way. Quadrupole couplings of B, Zn, Ga, Ge and In may be somewhat off. Searching 61 defects again, with three times the random moves, found a lower state at 7 of their 183 stable charges (4%).", "definitions": "Couplings are for H = S·A·I, with the state's whole spin S, and include the sign of the isotope's magnetic moment. The isotropic part a is the contact term. The axial part b is half of the dipolar principal value of largest size, so an axial tensor has a + 2b along its axis and a − b across it. At g = 2, 28.0 MHz splits a line by 1 mT. Vzz is the electric field gradient's principal value of largest size, and η is |Vxx − Vyy|/|Vzz|. In the methods other than HSE06, b and Vzz are from the principal values whose axes lie nearest to HSE06's. An atom's spin is the net spin, in electrons, of all the space that is nearer to it than to any other atom, so a vacancy's is shared among its neighbours. The parts by angular momentum are those within its PAW sphere, which misses much of a diffuse orbital and can take in some of a neighbour's. Places are in Å from the defect's middle. They and the axes are in the Cartesian frame of the primitive cell below. A small v is a vacancy.", "structure_in_HSE06": {"in_words": "One C lies 0.83 Å from a 4-fold site of Si, with 2 N at 1.45 to 1.47 Å and 1 Si at 1.97 Å. A 3-fold site of N is empty, 1.75 Å from the C.", "atoms_as_element_x_y_z_spin": ["C 0.02 -0.76 0.43 0.70", "Si 0.00 -0.12 -1.44 0.02", "N 1.26 -1.29 0.96 0.04", "N -1.26 -1.27 0.95 0.06", "Si -0.19 2.31 -0.52 0.01"]}, "spin_on_all_atoms_by_element": {"HSE06": {"C": 0.7, "N": 0.19, "Si": 0.12}, "DD-PBE0": {"C": 0.7, "N": 0.19, "Si": 0.11}, "r²SCAN": {"C": 0.7, "N": 0.18, "Si": 0.12}, "PBEsol": {"C": 0.62, "N": 0.23, "Si": 0.15}}, "isotopes": {"¹³C": {"I": "1/2", "γ/2π_MHz/T": 10.708, "natural_abundance_percent": 1.07, "tests_on_radicals": {"with s-like spin": {"all_electron_a_in_HSE06_MHz": 288, "VASP's_error_percent": {"HSE06": 1, "r²SCAN": 9, "PBEsol": 5}}, "with pure p spin": {"all_electron_a_in_HSE06_MHz": 83.2, "VASP's_error_percent": {"HSE06": 5, "r²SCAN": 40, "PBEsol": 19}}, "VASP's_error_in_b_in_HSE06_percent": 3}}, "²⁹Si": {"I": "1/2", "γ/2π_MHz/T": -8.465, "natural_abundance_percent": 4.6832, "tests_on_radicals": {"with s-like spin": {"all_electron_a_in_HSE06_MHz": -416, "VASP's_error_percent": {"HSE06": 1, "r²SCAN": -5, "PBEsol": 2}}, "with pure p spin": {"all_electron_a_in_HSE06_MHz": -145, "VASP's_error_percent": {"HSE06": 3, "r²SCAN": -15, "PBEsol": 8}}, "VASP's_error_in_b_in_HSE06_percent": -1}}, "¹⁴N": {"I": "1", "γ/2π_MHz/T": 3.078, "Q_barn": 0.02044, "natural_abundance_percent": 99.632, "tests_on_radicals": {"with s-like spin": {"all_electron_a_in_HSE06_MHz": 127, "VASP's_error_percent": {"HSE06": 2, "r²SCAN": 13, "PBEsol": 5}}, "with pure p spin": {"all_electron_a_in_HSE06_MHz": 26.2, "VASP's_error_percent": {"HSE06": 6, "r²SCAN": 67, "PBEsol": 22}}, "VASP's_error_in_b_in_HSE06_percent": 3}}}, "about_the_shells": "No symmetry was imposed on the runs. The approximate point group has those of the crystal's operations that keep the nearby atoms within 0.07 Å (0.2 Å in a flexible network, if its bonds match), and the main spins and their couplings within 15%, in HSE06 or on a mesh if one was run. Spins and tensors are averaged over it, since the supercell and its k-point often have less symmetry than the defect. Where they split like nuclei by more than that, the group found is too low. A shell is the nuclei of one element that lie about as far from the defect's middle and whose principal values match within about 5% of the largest, by symmetry or by chance. Its values are their mean, and its place, neighbours and axis are those of one of them. Only the defect's own atoms, those with the most spin and the most strongly coupled are given, and none that lies nearly as close to the defect's image in the next cell. The values are for one frozen structure, whose spin can be gathered on fewer atoms than ESR finds. A real centre that hops or tunnels between like distortions shows their average, and one on another of the host's sites may differ.", "approximate_point_group": "C1", "shells": [{"nucleus": "¹³C", "count": 1, "role": "the defect's own and the one with the most spin in HSE06", "place_Å": "0.02 -0.76 0.43", "neighbours": "2 N at 1.45 to 1.47 Å and 1 Si at 1.97 Å", "spin_on_each_atom": {"HSE06": 0.696, "DD-PBE0": 0.696, "r²SCAN": 0.698, "PBEsol": 0.618}, "spin_in_its_sphere_in_HSE06": {"s": 0.04, "p": 0.388}, "isotropic_a_MHz": {"HSE06": 200, "DD-PBE0": 200, "r²SCAN": 260, "PBEsol": 158}, "core's_part_of_a_in_HSE06_MHz": -84.3, "axial_b_MHz": {"HSE06": 73.5, "DD-PBE0": 73.6, "r²SCAN": 76.6, "PBEsol": 64.7}, "principal_values_in_HSE06_MHz": [347, 127, 126], "axis_of_b_in_HSE06": "0.02 0.87 0.49"}, {"nucleus": "²⁹Si", "count": 1, "place_Å": "1.16 -3.01 1.02", "from_the_nearest_atom_with_the_most_spin_Å": 2.59, "neighbours": "4 N at 1.72 to 1.73 Å", "spin_on_each_atom": {"HSE06": 0.02, "DD-PBE0": 0.02, "r²SCAN": 0.021, "PBEsol": 0.022}, "spin_in_its_sphere_in_HSE06": {"s": 0.006, "p": 0.009, "d": 0.002}, "isotropic_a_MHz": {"HSE06": -58.8, "DD-PBE0": -58.8, "r²SCAN": -62.0, "PBEsol": -61.2}, "axial_b_MHz": {"HSE06": -3.64, "DD-PBE0": -3.65, "r²SCAN": -3.69, "PBEsol": -3.57}, "principal_values_in_HSE06_MHz": [-66.0, -55.2, -55.0], "axis_of_b_in_HSE06": "0.34 0.89 -0.29"}, {"nucleus": "²⁹Si", "count": 1, "place_Å": "0.00 -0.12 -1.44", "from_the_nearest_atom_with_the_most_spin_Å": 1.97, "neighbours": "3 N at 1.80 to 2.03 Å and 1 C at 1.97 Å", "spin_on_each_atom": {"HSE06": 0.019, "DD-PBE0": 0.019, "r²SCAN": 0.018, "PBEsol": 0.026}, "spin_in_its_sphere_in_HSE06": {"s": 0.003, "p": -0.005, "d": 0.005}, "isotropic_a_MHz": {"HSE06": -29.0, "DD-PBE0": -29.0, "r²SCAN": -32.0, "PBEsol": -41.4}, "axial_b_MHz": {"HSE06": 1.75, "DD-PBE0": 1.75, "r²SCAN": 2.28, "PBEsol": 1.27}, "principal_values_in_HSE06_MHz": [-32.1, -29.3, -25.5]}, {"nucleus": "²⁹Si", "count": 1, "place_Å": "-2.09 -1.66 2.45", "from_the_nearest_atom_with_the_most_spin_Å": 3.05, "neighbours": "4 N at 1.72 to 1.77 Å", "spin_on_each_atom": {"HSE06": 0.02, "DD-PBE0": 0.02, "r²SCAN": 0.021, "PBEsol": 0.024}, "spin_in_its_sphere_in_HSE06": {"s": 0.003, "p": 0.006, "d": 0.004}, "isotropic_a_MHz": {"HSE06": -24.3, "DD-PBE0": -24.2, "r²SCAN": -28.1, "PBEsol": -29.6}, "axial_b_MHz": {"HSE06": -2.62, "DD-PBE0": -2.62, "r²SCAN": -2.83, "PBEsol": -2.83}, "principal_values_in_HSE06_MHz": [-29.5, -21.8, -21.5], "axis_of_b_in_HSE06": "0.33 0.83 -0.44"}, {"nucleus": "²⁹Si", "count": 1, "place_Å": "2.85 -0.57 1.01", "from_the_nearest_atom_with_the_most_spin_Å": 2.9, "neighbours": "4 N at 1.73 to 1.76 Å", "spin_on_each_atom": {"HSE06": 0.016, "DD-PBE0": 0.016, "r²SCAN": 0.017, "PBEsol": 0.019}, "spin_in_its_sphere_in_HSE06": {"s": 0.002, "p": 0.005, "d": 0.003}, "isotropic_a_MHz": {"HSE06": -22.8, "DD-PBE0": -22.9, "r²SCAN": -24.6, "PBEsol": -26.2}, "axial_b_MHz": {"HSE06": -2.27, "DD-PBE0": -2.27, "r²SCAN": -2.39, "PBEsol": -2.44}, "principal_values_in_HSE06_MHz": [-27.3, -20.9, -20.2], "axis_of_b_in_HSE06": "0.88 -0.07 -0.47"}, {"nucleus": "¹⁴N", "count": 1, "place_Å": "0.10 0.83 2.61", "from_the_nearest_atom_with_the_most_spin_Å": 2.71, "neighbours": "2 Si at 1.62 Å", "spin_on_each_atom": {"HSE06": 0.023, "DD-PBE0": 0.023, "r²SCAN": 0.024, "PBEsol": 0.028}, "spin_in_its_sphere_in_HSE06": {"s": 0.003, "p": 0.01}, "isotropic_a_MHz": {"HSE06": 8.66, "DD-PBE0": 8.68, "r²SCAN": 9.86, "PBEsol": 8.58}, "core's_part_of_a_in_HSE06_MHz": -0.58, "axial_b_MHz": {"HSE06": 0.96, "DD-PBE0": 0.96, "r²SCAN": 1.02, "PBEsol": 1.06}, "principal_values_in_HSE06_MHz": [10.6, 7.72, 7.68], "axis_of_b_in_HSE06": "-0.05 0.42 0.91", "quadrupole_coupling_eQVzz/h_MHz": {"HSE06": 0.95, "DD-PBE0": 0.96, "r²SCAN": 0.89, "PBEsol": 0.81}, "η_in_HSE06": 0.12}, {"nucleus": "¹⁴N", "count": 1, "place_Å": "-1.26 -1.27 0.95", "from_the_nearest_atom_with_the_most_spin_Å": 1.47, "neighbours": "1 C at 1.47 Å and 2 Si at 1.74 to 1.76 Å", "spin_on_each_atom": {"HSE06": 0.058, "DD-PBE0": 0.058, "r²SCAN": 0.054, "PBEsol": 0.065}, "spin_in_its_sphere_in_HSE06": {"s": -0.001, "p": 0.02}, "isotropic_a_MHz": {"HSE06": -3.28, "DD-PBE0": -3.39, "r²SCAN": 0.45, "PBEsol": -3.83}, "core's_part_of_a_in_HSE06_MHz": -2.04, "axial_b_MHz": {"HSE06": 2.89, "DD-PBE0": 2.89, "r²SCAN": 2.7, "PBEsol": 2.91}, "principal_values_in_HSE06_MHz": [-6.54, -5.8, 2.5], "axis_of_b_in_HSE06": "-0.17 0.97 0.20", "quadrupole_coupling_eQVzz/h_MHz": {"HSE06": -3.17, "DD-PBE0": -3.18, "r²SCAN": -3.15, "PBEsol": -2.88}, "η_in_HSE06": 0.77}, {"nucleus": "¹⁴N", "count": 1, "place_Å": "1.26 -1.29 0.96", "from_the_nearest_atom_with_the_most_spin_Å": 1.45, "neighbours": "1 C at 1.45 Å and 2 Si at 1.72 to 1.75 Å", "spin_on_each_atom": {"HSE06": 0.035, "DD-PBE0": 0.035, "r²SCAN": 0.033, "PBEsol": 0.041}, "spin_in_its_sphere_in_HSE06": {"p": 0.003}, "isotropic_a_MHz": {"HSE06": 0.68, "DD-PBE0": 0.59, "r²SCAN": 3.76, "PBEsol": 1.28}, "core's_part_of_a_in_HSE06_MHz": -0.4, "axial_b_MHz": {"HSE06": 1.44, "DD-PBE0": 1.44, "r²SCAN": 1.33, "PBEsol": 1.49}, "principal_values_in_HSE06_MHz": [3.56, -1.07, -0.44], "axis_of_b_in_HSE06": "-0.25 0.82 0.52", "quadrupole_coupling_eQVzz/h_MHz": {"HSE06": -3.45, "DD-PBE0": -3.46, "r²SCAN": -3.45, "PBEsol": -3.18}, "η_in_HSE06": 0.68}], "agreement_between_methods": {"about": "Each is against HSE06. The overlap is 1 − Σ|s − s′|/Σ(|s| + |s′|) over all atoms, and is 1 where their spins are the same. The counts and the mean are over the shells above that have a principal value of 5 MHz or more in HSE06, and the mean is of the changes' sizes, in the principal value whose axis lies nearest to that of HSE06's largest. DD-PBE0 has nearly HSE06's share of exact exchange in this host, so their agreement is little test.", "DD-PBE0": {"overlap_of_the_atoms'_spins": 1.0, "shells_with_the_same_sign_of_a": "7 of 7", "same_strongest_shell": true, "mean_change_in_the_largest_principal_value_percent": 0}, "r²SCAN": {"overlap_of_the_atoms'_spins": 0.99, "shells_with_the_same_sign_of_a": "6 of 7", "same_strongest_shell": true, "mean_change_in_the_largest_principal_value_percent": 19}, "PBEsol": {"overlap_of_the_atoms'_spins": 0.92, "shells_with_the_same_sign_of_a": "7 of 7", "same_strongest_shell": true, "mean_change_in_the_largest_principal_value_percent": 14}}, "host_crystal": {"space_group": "P6_3/m", "primitive_cell_Å": ["0.0000 0.0000 -2.9061", "3.8027 -6.5865 0.0000", "-7.6055 0.0000 0.0000"], "supercell_matrix": [[0, 2, 1], [0, 1, -1], [-4, -1, 0]], "nearest_image_Å": 13.2}, "run_times": ["a rough start in PBEsol or PBEsol+U, an HSE06 relaxation, and the couplings in HSE06 and then in the three other methods, in VASP (167 atoms): 2,834 s on 16 vCPUs (AMD EPYC)."]}